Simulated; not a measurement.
{"formula": "TlInSe2", "space_group": "I4/mcm", "property": "the elastic constants, and the bulk, shear and Young's moduli", "method": {"name": "small strains, starting from the crystal as relaxed in r²SCAN", "program": "our DFT code", "run_in": "r²SCAN", "as_run": ["Our DFT code strained the relaxed crystal, in r²SCAN."], "by_quantity": ["bulk modulus: r²SCAN, Hill's mean"], "in_general": "The cell is strained slightly along each independent direction, its atoms are relaxed, and the elastic constants are read from the stresses, in the ground state's own method and magnetic order. The moduli are Hill's means for a dense polycrystal at 0 K. They say how a perfect crystal gives at first, and nothing of when it yields or breaks. Our DFT code, VASP or ABINIT gives the forces and stresses, and our own scripts fit the constants to them. Outside our DFT code they also relax the atoms, and they correct VASP's stress for its cutoff."}, "notes": ["Our DFT code strained the relaxed crystal, in r²SCAN."], "structure": {"cell": {"a": 8.178, "c": 6.902}, "sites": [["Tl", "4a", 0, 0, 0.25], ["In", "4b", 0, 0.5, 0.25], ["Se", "8h", 0.1708, 0.6708, 0]], "relaxed_in": "r²SCAN", "starting_structure": "a measured one from the Crystallography Open Database"}, "values": {"bulk_modulus_in_GPa": 28, "shear_modulus_in_GPa": 14, "Young's_modulus_in_GPa": 36}, "notes_on_the_results": {"notes": ["Elastic constants in GPa (atoms relaxed under strains of about 1%, x along a and y in the plane of a and b): C₁₁ = 42.9, C₁₂ = 16.9, C₁₃ = 15.0, C₃₃ = 80.3, C₄₄ = 11.7, C₆₆ = 11.1.", "A polycrystal, by Hill's mean: bulk modulus 28.0 GPa, shear modulus 14.0 GPa, Young's modulus 36.1 GPa, Poisson's ratio 0.29."]}, "run_times": {"this_calculation": ["Our DFT code, r²SCAN relaxation in a fixed cell for the elastic constants, 2 runs (8 atoms, 5×5×5 k-mesh): 39 s (7 steps) and 50 s (8 steps) on 16 vCPUs.", "Our DFT code, r²SCAN relaxation in a fixed cell for the elastic constants, 3 runs (8 atoms, 5×5×5 k-mesh): from 14 s (1 step) to 52 s (4 steps) on 4 vCPUs (Intel Xeon), summing to 1.9 min.", "Together these used 32 vCPU-minutes."]}}